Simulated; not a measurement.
{"formula": "CsCeCdSe3", "space_group": "Cmcm", "property": "relaxed structure and ground state", "method": {"name": "optB86b-vdW", "program": "VASP 6.6.1", "in_general": "The crystal is relaxed with density functional theory in VASP, a plane-wave PAW code, using optB86b-vdW, a nonlocal van der Waals functional, with spin. DFT starts from a learned potential's guess (PET-MAD or PET-OMat) where that lies near the starting structure, and from the starting structure too where the guess goes far. A few collinear magnetic orders are tried wherever a moment survives, and the relaxation keeps the starting symmetry unless such an order lowers it. All this is at 0 K, for perfectly ordered crystals, without zero-point energy, spin–orbit coupling or a Hubbard U. VASP gives the energies, forces and stresses, and our own optimiser moves the atoms and the cell, with the stress corrected for the finite cutoff.", "caveats": ["A partly filled f shell can have several states, which VASP didn't search, so this one may not be the lowest. We haven't tested this functional against measurements on such crystals."]}, "notes": ["Ce's 4f electrons are in the valence. Functionals often place such levels poorly, and we haven't tested optB86b-vdW on them.", "A partly filled f shell can have several states, which VASP didn't search, so this one may not be the lowest. We haven't tested this functional against measurements on such crystals."], "caution": "Some of these results are doubtful; see the notes after them.", "structure": {"cell": {"a": 4.388, "b": 15.69, "c": 11.352}, "sites": [["Cs", "4c", 0, 0.2562, 0.25], ["Ce", "4a", 0, 0, 0], ["Cd", "4c", 0, 0.5396, 0.25], ["Se", "4c", 0, 0.9373, 0.25], ["Se", "8f", 0, 0.3753, 0.5511]], "relaxed_in": "optB86b-vdW", "starting_structure": "a measured one from the Crystallography Open Database", "before_relaxation": {"space_group": "Cmcm", "cell": {"a": 4.388, "b": 15.758, "c": 11.424}, "sites": [["Cs", "4c", 0, 0.2578, 0.25], ["Ce", "4a", 0, 0, 0], ["Cd", "4c", 0, 0.5401, 0.25], ["Se", "4c", 0, 0.9396, 0.25], ["Se", "8f", 0, 0.3764, 0.5535]]}}, "values": {"volume_Å3_per_atom": 32.56, "density_g_per_cm3": 5.29, "formation_energy_eV_per_atom": -1.353, "band_gap_eV": 0.17, "least_direct_gap_eV": 0.17, "magnetic_order": "ferromagnetic", "net_spin_moment_μB_per_formula_unit": 1.0, "largest_atomic_spin_moment_μB": 0.99}, "measured": ["Measured at 153 K: a = 4.388 Å, b = 15.758 Å and c = 11.424 Å (Mitchell et al., Inorganic Chemistry, 2003; COD 4313789). The relaxed volume is 1.1% smaller. In the measured cell, the relaxed fractional coordinates put every atom within 0.04 Å of its measured place."], "notes_on_the_results": {"notes": ["Relaxed CsCeCdSe₃: space group Cmcm, 12 atoms in the primitive cell, 32.56 Å³ per atom, 5.29 g/cm³", "Neighbours: Cs has 8 Se (2 at 3.59, 4 at 3.76 and 2 at 3.90 Å). Ce has 6 Se at 3.00 Å [CeSe₆ octahedron, angles 86 to 94°]. Cd has 4 Se (2 at 2.62 and 2 at 2.72 Å) [CdSe₄ tetrahedron, angles 107 to 119°]. Se1 has 2 Cd at 2.72 Å (108° apart), 2 Ce at 3.00 Å and 2 Cs at 3.59 Å. Se2 has 1 Cd at 2.62 Å, 2 Ce at 3.00 Å and 3 Cs (2 at 3.76 and 1 at 3.90 Å). The shortest Ce–Cd distance is 3.64 Å.", "Formation energy: −1.353 eV per atom, from bcc Cs (space group Im-3m), fcc Ce (space group Fm-3m), hcp Cd (space group P6_3/mmc) and trigonal Se (space group P3_121).", "Magnetism: undecided, since the lowest states are too close to rank with confidence. One has opposed spins and no net moment, and the results here are for another, which is ferromagnetic, with a net moment of 1.00 μB per formula unit (μ₀M = 0.060 T). The pairs that Se bridges at over 140° are Ce–Se–Ce at 5.68 Å (142°). The moments within atomic spheres, whose radii are about 0.4 of each atom's shortest bond and so grow with it, are Ce 0.99 μB.", "This is the lowest state found from ten collinear starts. On the structure relaxed from parallel spins, rougher runs with fewer k-points give the states these energies in meV per Ce, by the share of Ce–Ce pairs that are opposed: none at 4.39 Å, none at 5.68 Å and all at 8.15 Å, 0.0; parallel, 0; none at 4.39 Å, half at 5.68 Å and none at 8.15 Å, +0.1; none at 4.39 Å, half at 5.68 Å and all at 8.15 Å, +0.1; none at 4.39 Å, all at 5.68 Å and all at 8.15 Å, +0.2. The gap depends on the order: in optB86b-vdW and on the same k-points, the other state, with opposed spins and no net moment, has a gap that is 0.06 eV wider. The list leaves out further states, from +0.2 up.", "Band gap (optB86b-vdW): 0.17 eV, direct, at the zone-boundary point k = (0.5, 0.5, 0). Both edges belong to the majority spin. Here k is in the reciprocal axes of the conventional cell."]}, "run_times": {"this_calculation": ["VASP, optB86b-vdW single point, 10 runs (12 atoms): from 71 s (24 k-points, light settings) to 12 min (16 k-points, spin-polarised, light settings) on 16 vCPUs, summing to 43 min.", "VASP, optB86b-vdW single point, 7 runs (24 atoms, spin-polarised, light settings): from 3.1 min to 7.6 min (both of those: 12 k-points) on 32 vCPUs, summing to 37 min.", "The learned potential PET-OMat, finite-difference Hessian to precondition DFT's relaxation, 2 runs (12 atoms): 8 to 9 s each on 4 vCPUs (Intel Xeon).", "VASP, optB86b-vdW relaxation, 2 runs (12 atoms, spin-polarised): 15 min (48 k-points, 5 steps) and 29 min (81 k-points, 6 steps) on 16 vCPUs.", "VASP, optB86b-vdW single point with band energies (12 atoms, 81 k-points, bands at 100 k-points, spin-polarised): 11 min on 16 vCPUs (AMD EPYC).", "Together these used 46 vCPU-hours."]}}